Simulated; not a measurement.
{"formula": "Mg3Sb2", "space_group": "P-3m1", "property": "point defect", "of": {"defect": "Cu on Mg's site", "site": ["Mg", "2d", "1/3", "2/3", 0.3666]}, "method": {"name": "r²SCAN+rVV10 supercell at one k-point, searched from several starting structures in PBEsol, corrected for its size, and set against HSE06's band edges", "program": "VASP 6.6.1, with our DFT code for the band edges and the permittivity, and pydefect 0.10.1 for the correction", "known_error": "Twenty-four acceptors' levels were 0.26 eV from measured ones on average, and mostly too deep; formation energies were 0.5 eV off for Schottky and Frenkel pairs, nearly all in halides, and a like calculation of neutral oxygen vacancies was 0.8 eV off."}, "notes": ["Charges from +1 to −3 were calculated, in a supercell of 50 atoms whose images lie 10.7 Å apart. There, at one mean-value k-point, away from Γ, VASP relaxed 16 defect structures with PBEsol, and then, with r²SCAN+rVV10, the best at each charge that the defect held. A relaxation stops, often at its first step in the second functional, once it is predicted to gain under 4 meV more in the first or 8 meV in the second, and that gain is counted. One that runs out of steps may have up to 50 meV left. The size correction (after Kumagai and Oba) uses a static permittivity of 25 to 27 by axis. Of two sites it is on the one that is lowest at a charge of −1, by 0.97 eV in PBEsol. Its other charges were started only there, and on another site its levels may differ.", "Where Cu has a partly filled d or f shell, its levels are less sure, since r²SCAN misplaces such a shell.", "Only the nearest neighbours are listed, so longer bonds may be left out.", "The remaining notes are on the crystal's structure and ground state.", "A real form can lie above another if it is made at high pressure or temperature. DFT can also misrank two forms, as r²SCAN puts rutile above anatase, and hcp Co above bcc.", "Without spin–orbit coupling, a narrow gap in r²SCAN+rVV10 of a compound of Sb, Te, Hg or Tl can be too wide as well as too narrow.", "With spin–orbit coupling a gap in r²SCAN+rVV10 is usually too narrow, so it needn't be nearer the real one than the gap without."], "caution": "The crystal's structure or ground state is in some doubt; see the notes after the results.", "structure": {"cell": {"a": 4.554, "c": 7.216}, "sites": [["Mg", "1a", 0, 0, 0], ["Mg", "2d", "1/3", "2/3", 0.3666], ["Sb", "2d", "1/3", "2/3", 0.7721]], "relaxed_in": "r²SCAN+rVV10", "starting_structure": "a measured one from the Crystallography Open Database"}, "values": {"host_band_gap_eV": 0.62, "stable_charges": [0, -1], "transition_levels": [{"charges": "0/-1", "above_valence_band_eV": 0.01, "below_conduction_band_eV": 0.62, "kind": "shallow acceptor"}], "formation_energy_with_fermi_level_at_valence_band_top_eV": {"0": 0.92, "-1": 0.92}, "formation_energy_with_fermi_level_in_mid_gap_eV": 0.61, "growth_for_these_energies": {"favours_the_defect": "most", "chemical_potentials_from_elements_at_0_K_eV": {"Cu": -0.18, "Mg": -0.81}, "in_equilibrium_with": ["elemental Sb", "solid MgCuSb from the Materials Project"]}}, "ground_state": {"method": "r²SCAN+rVV10", "program": "our DFT code", "energy_above_hull_meV_per_atom": 7, "magnetic_order": "none"}, "notes_on_the_results": {"notes": ["Aligned by the mean electrostatic potential, HSE06's valence-band top lies 0.16 eV below r²SCAN+rVV10's, and its conduction-band bottom 0.06 eV below r²SCAN+rVV10's, whose gap is 0.52 eV with the supercell's settings. These values leave out spin–orbit coupling, which narrows the ground state's gap by 0.12 eV. Unless it is said below, a deep level stays put while those edges move, so its depth changes by that edge's shift.", "The level (0/−1) is shallow: no deeper state of its hole was found by a search that began in PBEsol, and a hydrogen-like model with a calculated band mass of 0.26 free-electron masses binds it by under 0.01 eV.", "At a charge of −1, it has 4 Sb at 2.71 to 2.79 Å and 3 Mg at 2.87 to 2.89 Å, where Mg had 4 Sb at 2.81 to 2.93 Å and 3 Mg at 3.26 Å, and lies 0.4 Å off the site.", "The remaining notes are on the crystal's structure and ground state.", "The crystal lies 7 meV per atom above another structure of this formula, one from the Materials Project in space group Ia-3."]}, "run_times": {"this_property": ["Our DFT code, r²SCAN single point, 2 runs (5 atoms): 3 s (100 k-points) and 4 s (320 k-points) on 4 vCPUs (AMD EPYC).", "Our DFT code, r²SCAN single point with band energies, 4 runs (5 atoms): from 4 s (240 k-points, bands at 12 k-points) to 7 s (240 k-points, bands at 118 k-points) on 4 vCPUs (AMD EPYC), summing to 23 s.", "Our DFT code, HSE06 single point with band energies (5 atoms, 144 k-points, bands at 2 k-points): 33 s on 16 vCPUs (AMD EPYC).", "Our DFT code, r²SCAN DFPT Γ-point phonons, permittivity and Born charges with their ground state (5 atoms, 144 k-points, 1,152-point k-mesh for the density and further k-points of its own for the field's response): 46 s on 16 vCPUs (AMD EPYC).", "pydefect, finite-size charge corrections, 15 runs: 2 to 3 s each on 4 vCPUs (AMD EPYC), summing to 36 s.", "Its runs, timed or not, include those on the perfect crystal, and any on an element, but not those behind its hull of competing phases."]}}